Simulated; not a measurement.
{"formula": "Rb3ScSb2", "space_group": "Ibam", "property": "refractive index and optical absorption", "method": {"name": "r²SCAN+rVV10 by independent particles, moved to HSE06's gap, without excitons, local fields, phonons or spin–orbit coupling", "program": "dft", "known_error": "In our tests on 54 crystals with direct gaps over 1.2 eV, it missed the refractive index measured below the gap by 3% on average, while Abbe numbers were about a quarter too high, and absorption near the edge was often only half the measured."}, "notes": ["If p, d or f levels of Sb form a band edge, spin–orbit coupling mixes them, which can brighten a weak or forbidden transition, though not one that parity forbids, and can shrink the spread between polarisations.", "The onsets share the error of HSE06's gap. In our tests on 150 semiconductors to which it gave 1 to 4 eV, HSE06 missed the measured gap by 0.3 eV on average, and was up to about 1 eV too narrow in ionic ones.", "The remaining notes are on the crystal's structure and ground state.", "Without spin–orbit coupling, a narrow gap in r²SCAN+rVV10 of a compound of Sb, Te, Hg or Tl can be too wide as well as too narrow."], "caution": "Some of these results are doubtful; see the notes after them.", "structure": {"cell": {"a": 8.652, "b": 16.106, "c": 7.367}, "sites": [["Rb", "4a", 0, 0, 0.25], ["Rb", "8j", 0.2131, 0.318, 0], ["Sc", "4b", 0.5, 0, 0.25], ["Sb", "8j", 0.1855, 0.5957, 0]], "relaxed_in": "r²SCAN+rVV10", "starting_structure": "a guess, made by putting other elements into another crystal's structure, and relaxing or resizing it with learned potentials"}, "values": {"refractive_index_at_long_wavelengths": 2.46, "electronic_permittivity": 6.04, "refractive_index_at_589_nm": 3.15, "refractive_index_at_589_nm_by_polarisation": {"along a": 3.09, "along b": 3.15, "along c": 3.27}, "birefringence_at_long_wavelengths": 0.175, "birefringence_at_589_nm": 0.175, "abbe_number": null, "onset_of_direct_absorption_at_1_per_μm_eV": 1.81, "onset_above_band_gap_eV": 0.37, "onset_of_direct_absorption_at_10_per_μm_eV": 2.23, "direct_absorption_at_589_nm_per_μm": 7.2, "efficiency_of_an_ideal_solar_cell_0.5_μm_thick_by_direct_absorption_percent": 20.6}, "ground_state": {"method": "r²SCAN+rVV10", "program": "dft", "energy_above_hull_meV_per_atom": 0, "magnetic_order": "none"}, "notes_on_the_results": {"notes": ["Every transition is moved up by 0.30 eV, which makes the least direct gap 1.43 eV, as in HSE06. That is also its band gap.", "The transition across r²SCAN+rVV10's least direct gap, at Γ, is forbidden or nearly so: its Kane energy 2|p|²/m is under 0.01 eV. The first transition at that point whose mean Kane energy is 1 eV or more lies 0.37 eV higher.", "Direct absorption that is under 1 per μm, but can still matter in a thick piece, begins at the least direct gap of 1.43 eV.", "Some polarisation reaches 1 per μm at 1.79 eV, and at 2.04 eV all of them do, a spread of 0.25 eV. By axis, it is first reached at 2.04 eV along a, 1.99 eV along b and 1.79 eV along c.", "Up to 8 eV, the mean ε₂, smoothed by 0.1 eV, has peaks of 6.7 at 2.6 eV, 8.0 at 3.3 eV and 7.4 at 3.9 eV.", "Light of 589 nm lies above the direct gap, so the index there is the real part of a complex one, which we haven't tested and which can change fast with the wavelength. The mean index rises by 0.0001 from 656 to 486 nm, for an Abbe number of 27198.1, which doesn't count, since the crystal absorbs at or near those wavelengths.", "Sunlight (AM1.5G) offers 31.5 mA/cm² above the band gap of 1.43 eV, of which a film 500 nm thick on a mirror, with no reflection at its front, absorbs 20.0. With only the radiative loss of a perfect absorber with that gap, a film's efficiency would be 20.6%."]}, "run_times": {"this_property": ["HSE06 single point with band energies (12 atoms, 32 k-points, bands at 3 k-points): 34 s on 32 vCPUs (Intel Xeon).", "r²SCAN+rVV10 single point with independent-particle optics (12 atoms, 32 k-points, 163 bands, k·p interpolation between the k-points): 2.5 min on 4 vCPUs (Intel Xeon).", "r²SCAN+rVV10 single point with independent-particle optics (12 atoms, 32 k-points, 1 k-point for the optics, 33 empty bands): 77 s on 4 vCPUs (Intel Xeon).", "Together these used 33 vCPU-minutes."]}}